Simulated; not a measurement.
{"formula": "Ti3Te", "space_group": "Pm-3m", "property": "magnetic ordering temperature, exchange couplings and magnons", "method": {"name": "r²SCAN linear response, with a classical Monte Carlo", "program": "The DFT code and UppASD 6.0.2"}, "notes": ["The spins are turned slightly, with all the electrons free to relax, and the energy is mapped on E = −Σ J e·e over pairs of unit vectors, so a positive J favours parallel spins.", "The model leaves out anisotropy, which can hold a collinear order against a small gain.", "The Curie–Weiss temperature is much rougher than an ordering temperature, and can have the wrong sign where couplings compete.", "A coupling's neighbours are the number of such pairs that an atom of its first site has, on average.", "The values leave out spin–orbit coupling."], "caution": "Some of these results are doubtful; see the notes after them.", "values": {"neel_temperature_K": null, "mean_field_temperature_K": null, "curie_weiss_temperature_K": -53, "model_keeps_the_order": false, "magnon_bandwidth_meV": null, "mean_spins_with_what_they_induce_μB": {"Ti": 0.58}, "chief_couplings": [{"pair": "Ti–Ti", "distance_Å": 2.93, "neighbours": 8, "spins": "half opposed", "J_meV": -1.73}, {"pair": "Ti–Ti", "distance_Å": 4.14, "neighbours": 4, "spins": "opposed", "J_meV": -6.64}, {"pair": "Ti–Ti", "distance_Å": 4.14, "neighbours": 2, "spins": "opposed", "J_meV": 1.13}, {"pair": "Ti–Ti", "distance_Å": 5.07, "neighbours": 8, "spins": "opposed", "J_meV": -1.2}, {"pair": "Ti–Ti", "distance_Å": 5.07, "neighbours": 4, "spins": "parallel", "J_meV": 0.76}, {"pair": "Ti–Ti", "distance_Å": 5.07, "neighbours": 4, "spins": "parallel", "J_meV": -0.74}, {"pair": "Ti–Ti", "distance_Å": 5.85, "neighbours": 6, "spins": "parallel", "J_meV": 0.78}, {"pair": "Ti–Ti", "distance_Å": 5.85, "neighbours": 2, "spins": "parallel", "J_meV": 0.48}, {"pair": "Ti–Ti", "distance_Å": 5.85, "neighbours": 4, "spins": "parallel", "J_meV": 0.07}, {"pair": "Ti–Ti", "distance_Å": 7.17, "neighbours": 2, "spins": "opposed", "J_meV": 2.02}, {"pair": "Ti–Ti", "distance_Å": 7.17, "neighbours": 6, "spins": "opposed", "J_meV": 1.25}, {"pair": "Ti–Ti", "distance_Å": 7.74, "neighbours": 32, "spins": "half opposed", "J_meV": {"from": 0.3, "to": 0.47}}, {"pair": "Ti–Ti", "distance_Å": 8.78, "neighbours": 4, "spins": "parallel", "J_meV": 0.47}, {"pair": "Ti–Ti", "distance_Å": 8.78, "neighbours": 16, "spins": "half opposed", "J_meV": 0.22}, {"pair": "Ti–Ti", "distance_Å": 8.78, "neighbours": 4, "spins": "opposed", "J_meV": -0.15}]}, "structure": {"cell": {"a": 4.138}, "sites": [["Ti", "3c", 0, 0.5, 0.5], ["Te", "1a", 0, 0, 0]], "relaxed_in": "r²SCAN", "starting_structure": "a calculated one from the Open Quantum Materials Database"}, "ground_state": {"method": "r²SCAN", "program": "dft", "energy_above_hull_meV_per_atom": 114, "magnetic_order": "antiferromagnetic"}, "notes_on_the_results": {"notes": ["The state that began with all its spins parallel has lost its moments, and lies 4.4 meV per spin above this order in r²SCAN, which is far less than parallel spins do in the model. So its spins don't follow the model, and none of these values can be relied on.", "In this calculation it is a metal.", "All of one atom's couplings add up to: Ti +29.1 meV. In such a sum each counts as positive where it favours this order. The model fades them out between 12 and 24 Å, and each sum is of the faded ones, though the chief couplings are given whole. Pairs that the crystal's symmetry relates have different couplings in this order, which no Heisenberg model on a rigid lattice would give. The couplings are therefore averaged, and then add up to: Ti +18.7 meV. In the model, parallel spins lie 16 meV per spin above this order, with the structure held.", "Cooled in UppASD, the model ends in a spiral or canted state, 12 meV per spin below this order. That gain is 56.9% of the cooled state's energy. In that state the Ti–Ti pairs at 4.14 Å that are opposed in this order have a mean cosine of −0.33, and the Ti–Ti pairs at 7.17 Å that are opposed in this order have a mean cosine of +1.00. That is for the averaged couplings. With those that were calculated, a small turn lowers this order's energy markedly, so a canted state or another order may lie lower.", "In a classical Monte Carlo (UppASD) the cooled state orders at 135 K, against 168 K in mean field. Since that state isn't the collinear order that was calculated, neither of its temperatures is given as a value. Couplings from small turns may not hold so far from the calculated order, so they suggest only that turning some spins would lower it. Moments this small change their size as they turn, which the model leaves out, so the temperatures may be wrong by a factor of two or more.", "The response is on a k-mesh of 729 points, with a smearing of 0.1 eV.", "A metal's distant couplings converge slowly. In our test on 142 metals of up to 16 atoms, by the force theorem, a k-mesh 1.5 times as fine, with the couplings faded out by 36 Å, changed the mean-field temperature by a median 1%. It changed those stiffnesses and magnon speeds that we would give as values by a median 3%, and one in ten by over 14%, and it reversed the order's stability against small turns in 9 of the metals.", "The remaining notes are on the crystal's structure and ground state.", "Another structure of this formula, one built by analogy with a form of Zr₃Te, in space group I-4, lies 89 meV per atom below the crystal.", "DFT often gives a metal weak moments that the real one lacks, so this one's may not be real."]}, "run_times": {"this_property": ["r²SCAN single point (8 atoms, 5×5×5 k-mesh, spin-polarised, light settings): 12 s on 4 vCPUs (Intel Xeon).", "r²SCAN single point with exchange couplings (8 atoms, 9×9×9 k-mesh, spin-polarised): 14 min on 8 vCPUs (Intel Xeon).", "UppASD, classical Heisenberg Monte Carlo temperature scan with the model's ground state (6 spins and 7,434 couplings per cell, supercells of some thousands of spins): 9.5 min on 4 vCPUs (AMD EPYC).", "Together these used 2.5 vCPU-hours."]}}